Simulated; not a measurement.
{"formula": "CrTiTe4", "space_group": "P2/m", "property": "Bader charges", "method": {"name": "r²SCAN+rVV10, with Bader's analysis of the density", "program": "our DFT code", "known_error": "In our tests on over 100 crystals, our DFT code's and VASP's mean charges of an element differed by 0.01 e in the median, and by about 0.3 e at most, in perchlorates, where our DFT code's match a calculation with all the electrons."}, "notes": ["A Bader charge is not an oxidation state: in a salt it's usually smaller, and in an alloy it also counts how the atoms share the space.", "Our own script averages the atoms' charges, and gives any maximum of the density on a bond between two like atoms of a non-metal or metalloid to those atoms.", "Electrons between the atoms, as in an electride, count as an atom's unless the density has a maximum there.", "The values leave out spin–orbit coupling.", "The remaining notes are on the crystal's structure and ground state.", "r²SCAN+rVV10 can give a metal moments that are too large, or that the real one lacks, and can choose the wrong order."], "structure": {"cell": {"a": 6.434, "b": 3.76, "c": 7.141, "beta": 107.63}, "sites": [["Cr", "1a", 0, 0, 0], ["Ti", "1e", 0.5, 0.5, 0], ["Te", "2m", 0.2465, 0, 0.7496], ["Te", "2n", 0.2438, 0.5, 0.2459]], "relaxed_in": "r²SCAN+rVV10", "starting_structure": "a calculated one from the Alexandria database"}, "values": {"mean_charges_e": {"Cr": 0.96, "Ti": 1.49, "Te": -0.61}, "mean_basin_volumes_Å3": {"Cr": 11.9, "Ti": 10.8, "Te": 35.5}}, "ground_state": {"method": "r²SCAN+rVV10", "program": "our DFT code", "energy_above_hull_meV_per_atom": 23, "magnetic_order": "antiferromagnetic"}, "repeats": [{"of": "Bader's analysis", "report": ["The program critic2 divided VASP's r²SCAN+rVV10 density of our DFT code's structure among the atoms by Bader's method.", "Bader charges, in e, as each element's mean: Cr +0.93, Ti +1.45 and Te −0.59."]}], "notes_on_the_results": {"notes": ["The remaining notes are on the crystal's structure and ground state.", "Another structure of this formula, one from Alexandria in space group C2/m, lies 9 meV per atom below the crystal."]}, "run_times": {"this_property": ["Our DFT code, r²SCAN+rVV10 single point with Bader charges (12 atoms, 280 k-points, spin-polarised): 49 s on 16 vCPUs (AMD EPYC)."]}}